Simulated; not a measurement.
{"formula": "ScRu2Al2", "space_group": "P4/mbm", "property": "Bader charges", "method": {"name": "r²SCAN, with Bader's analysis of the density", "program": "our DFT code", "known_error": "In our tests on over 100 crystals, our DFT code's and VASP's mean charges of an element differed by 0.01 e in the median, and by about 0.3 e at most, in perchlorates, where our DFT code's match a calculation with all the electrons."}, "notes": ["A Bader charge is not an oxidation state: in a salt it's usually smaller, and in an alloy it also counts how the atoms share the space.", "Our own script averages the atoms' charges, and gives any maximum of the density on a bond between two like atoms of a non-metal or metalloid to those atoms.", "Electrons between the atoms, as in an electride, count as an atom's unless the density has a maximum there."], "structure": {"cell": {"a": 7.111, "c": 2.994}, "sites": [["Sc", "2a", 0, 0, 0], ["Ru", "4h", 0.1674, 0.6674, 0.5], ["Al", "4g", 0.3721, 0.8721, 0]], "relaxed_in": "r²SCAN", "starting_structure": "a calculated one from the Alexandria database"}, "values": {"mean_charges_e": {"Sc": 1.52, "Ru": -2.39, "Al": 1.63}, "mean_basin_volumes_Å3": {"Sc": 10.9, "Ru": 25.4, "Al": 7.0}}, "ground_state": {"method": "r²SCAN", "program": "our DFT code", "energy_above_hull_meV_per_atom": 59, "magnetic_order": "none"}, "run_times": {"this_property": ["Our DFT code, r²SCAN single point with Bader charges (10 atoms, 550 k-points): 42 s on 4 vCPUs (AMD EPYC)."]}}